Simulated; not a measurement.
{"formula": "Ba3Zr2Se7", "space_group": "I4/mmm", "property": "electric field gradients and quadrupole couplings", "method": {"name": "r²SCAN+rVV10", "program": "dft", "known_error": "In our tests on 74 crystals, 83 quadrupole couplings of various elements lay typically 10% from the measured ones, and within 25% four times in five, though small ones can be far off."}, "notes": ["The gradients are for atoms at rest. Vzz is the tensor's principal value of largest size. A coupling is the size of eQVzz/h, for the isotope's tabulated quadrupole moment Q (Stone, IAEA, INDC(NDS)-0833, 2021). A site's number counts its element's sites in the structure's order."], "caution": "The crystal's structure or ground state is in some doubt; see the notes after the results.", "values": {"sites": {"Ba1": {"Vzz_1e21_V_per_m2": 1.94, "asymmetry": 0.0, "Vzz_axis": "along c", "isotope": "137Ba", "quadrupole_coupling_size_MHz": 11.1, "highest_NQR_line_MHz": 5.53}, "Ba2": {"Vzz_1e21_V_per_m2": -5.04, "asymmetry": 0.0, "Vzz_axis": "along c (towards a neighbouring Se)", "isotope": "137Ba", "quadrupole_coupling_size_MHz": 28.8, "highest_NQR_line_MHz": 14.4}, "Zr": {"Vzz_1e21_V_per_m2": -1.29, "asymmetry": 0.0, "isotope": "91Zr", "quadrupole_coupling_size_MHz": 5.48, "highest_NQR_line_MHz": 1.64}, "Se1": {"Vzz_1e21_V_per_m2": 4.2, "asymmetry": 0.0}, "Se2": {"Vzz_1e21_V_per_m2": -3.03, "asymmetry": 0.0}, "Se3": {"Vzz_1e21_V_per_m2": -2.92, "asymmetry": 0.19}}}, "structure": {"cell": {"a": 5.209, "c": 26.641}, "sites": [["Ba", "2a", 0, 0, 0], ["Ba", "4e", 0, 0, 0.18], ["Zr", "4e", 0, 0, 0.3987], ["Se", "2b", 0, 0, 0.5], ["Se", "4e", 0, 0, 0.3], ["Se", "8g", 0, 0.5, 0.096]], "relaxed_in": "r²SCAN+rVV10", "starting_structure": "a calculated one from the Alexandria database"}, "ground_state": {"method": "r²SCAN+rVV10", "program": "dft", "energy_above_hull_meV_per_atom": 55, "magnetic_order": "none"}, "notes_on_the_results": {"notes": ["The remaining notes are on the crystal's structure and ground state.", "In r²SCAN+rVV10, a gap as narrow as this crystal's is often half the real one, or less."]}, "run_times": {"this_property": ["r²SCAN+rVV10 single point with electric field gradients (12 atoms, 100 k-points): 28 s on 4 vCPUs (AMD EPYC)."]}}